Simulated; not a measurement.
{"formula": "Sc2Ni5GaB2", "space_group": "P4/mbm", "property": "electric field gradients and quadrupole couplings", "method": {"name": "r²SCAN", "program": "our DFT code", "known_error": "In our tests on 74 crystals, 83 quadrupole couplings of various elements lay typically 10% from the measured ones, and within 25% four times in five, though small ones can be far off."}, "notes": ["The gradients are for atoms at rest. Vzz is the tensor's principal value of largest size. A coupling is the size of eQVzz/h, for the isotope's tabulated quadrupole moment Q (Stone, IAEA, INDC(NDS)-0833, 2021). A site's number counts its element's sites in the structure's order."], "caution": "Some of these results are doubtful; see the notes after them.", "structure": {"cell": {"a": 8.713, "c": 3.033}, "sites": [["Sc", "4g", 0.1785, 0.6785, 0], ["Ni", "2c", 0, 0.5, 0.5], ["Ni", "8j", 0.0673, 0.2251, 0.5], ["Ga", "2a", 0, 0, 0], ["B", "4g", 0.3825, 0.8825, 0]], "relaxed_in": "r²SCAN", "starting_structure": "a calculated one from the Alexandria database"}, "values": {"sites": {"Sc": {"Vzz_1e21_V_per_m2": -2.51, "asymmetry": 0.2, "isotope": "45Sc", "quadrupole_coupling_size_MHz": 13.4, "highest_NQR_line_MHz": 2.85}, "Ni1": {"Vzz_1e21_V_per_m2": -0.69, "asymmetry": 0.24, "isotope": "61Ni", "quadrupole_coupling_size_MHz": 2.69, "highest_NQR_line_MHz": 1.36}, "Ni2": {"Vzz_1e21_V_per_m2": -1.26, "asymmetry": 1.0, "isotope": "61Ni", "quadrupole_coupling_size_MHz": 4.95, "highest_NQR_line_MHz": 2.86}, "Ga": {"Vzz_1e21_V_per_m2": 4.03, "asymmetry": 0.0, "Vzz_axis": "along c", "isotope": "69Ga", "quadrupole_coupling_size_MHz": 16.6, "highest_NQR_line_MHz": 8.32}, "B": {"Vzz_1e21_V_per_m2": -0.23, "asymmetry": 0.89, "isotope": "11B", "quadrupole_coupling_size_MHz": 0.228, "highest_NQR_line_MHz": 0.128}}}, "ground_state": {"method": "r²SCAN", "program": "our DFT code", "energy_above_hull_meV_per_atom": 53, "magnetic_order": "none"}, "notes_on_the_results": {"notes": ["By Löwdin's projections, Ga's p orbital along the axis of Vzz holds 0.80 electrons, and the two across it 0.97 each on average. These counts move charge from anions to cations, so they compare only between sites with like neighbours, and to about 0.03 electron. In our tests an imbalance of under 0.2 electron followed the gradient poorly.", "The gradient at Ni1 and Ni2 is less sure than the known error says. In our repeats of gradients over 0.3 × 10²¹ V/m² that passed our other checks, our DFT code's and VASP's sizes differed by over a quarter at 17 of 48 sites of Ni and 12 of 44 of Ir, against 4% of all others.", "At Sc, Ni1, Ni2 and B, a coarser mesh of k-points may change the gradient by up to a quarter, or by 0.04 × 10²¹ V/m² where it is small.", "Where the asymmetry is near 1, Vzz's sign and axis say little."]}, "run_times": {"this_property": ["Our DFT code, r²SCAN single point with electric field gradients (20 atoms, 792 k-points): 22 s on 16 vCPUs (Intel Xeon).", "Our DFT code, r²SCAN single point with electric field gradients (20 atoms, 352 k-points): 23 s on 4 vCPUs (AMD EPYC).", "Our DFT code, r²SCAN single point (20 atoms, 352 k-points): 35 s on 4 vCPUs (AMD EPYC).", "Together these used 9.7 vCPU-minutes."]}}